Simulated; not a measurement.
{"fragment": "RhO", "formula": "RhO", "face": "Rh(100)", "about": "Part of a network of reactions for the thermal atomic layer deposition of Rh on itself. The slab was cut from the crystal at rev-vdW-DF2's lattice (a = 3.811 Å), and is 7.6 Å thick, with its lowest 60% of atoms held. In rev-vdW-DF2 its surface energy is 14% above that of the lowest face that was tried, (111). In rev-vdW-DF2's tests of this slab with Cl, CO and an adatom, a finer k-mesh than the energies' moved an energy of adsorption by up to 0.01 eV (0.6%), a wider cell (where the site was the same) by 0.007 eV (0.4%), and more held layers by 0.02 eV (1.1%), where the percentages are of those energies' mean size.", "method": "Plane-wave PAW DFT. rev-vdW-DF2 made the structures and vibrations, from starts that learned potentials proposed, and r²SCAN+rVV10, optB88-vdW and RPBE are single points on those structures. optB88-vdW is close kin to rev-vdW-DF2, so their agreement shows little, and RPBE has no dispersion, so it binds large fragments too weakly. A star marks what is adsorbed. Each fragment is alone in its cell on a clean face, where a film that grows is crowded and rough. Energies are electronic, with no zero-point energy unless they say so. The slab is Rh80, with its lowest 48 atoms held, in a cell of 1.16 nm² by 25 Å, with a dipole correction. Its k-mesh is 2×2 shifted for structures and 3×3 for energies, which are extrapolated from a Gaussian smearing of 0.2 eV. Each energy had a search for lower electronic states. rev-vdW-DF2's also tested for a magnet, and the other methods have spin only where it found one. Free molecules and solids were relaxed in rev-vdW-DF2 too, in cells and meshes of their own, and each method has one cutoff for them and the slab. Atoms count as bonded within 1.22 times the sum of their covalent radii plus 0.1 Å, and hollows of different stacking aren't told apart. Wavenumbers are with the slab held still, so by the reduced mass the stretch of a bond to one of its atoms is too low, by up to about half where that atom is much the lighter.", "search": "The learned potential PET-MAD relaxed 40 starts, which were made by docking it at random sites. It then tried 16 changes to the lowest. Another learned potential relaxed 48 more starts. DFT relaxed 3 of the proposed structures.", "known_errors": ["Against 9 binding energies of H, O and small molecules on Ru, Rh and Ir, derived from measurements, the mean absolute error was 0.33 eV (29% of the mean size) in rev-vdW-DF2, 0.49 (43%) in r²SCAN+rVV10, 0.33 (29%) in optB88-vdW and 0.29 (25%) in RPBE. In rev-vdW-DF2, all of them were too strong. RPBE's error is mostly that of NH₃ and two alkanes, which it binds too weakly or not at all. In rev-vdW-DF2, 7 differences between them of over 0.2 eV (0.61 on average) were 25% off, and 100% had the right sign. So rev-vdW-DF2 missed our pass mark (0.2 eV and 25%, with differences under 50% off and 85% right in sign). Trends between faces are barely tested. No measured case had a halogen, a precursor or a large ligand, or was on Mo or a compound.", "In all 26 whole reactions that were checked against tabulated enthalpies (of metal halides, carbonyls and RuO₄), all four methods put the way from the gaseous precursor to the film too far uphill, by a mean 1.6 to 1.9 eV a molecule (47% to 57% of the mean size). Their spread doesn't show this error, and how it's shared among the steps is unknown.", "A random 75 early fragments were searched again, about three times as hard and from another seed. In rev-vdW-DF2 that found a state over 0.1 eV lower (3% of a mean formation energy) in 6 of them, by at most 0.8 eV. The larger ones among them had had about 50 to 65 starts on PET-MAD, where later ones have 112."], "first_starts_that_became_something_else_on_PET-MAD": {"Rh* + O*": 1}, "formation_energy_eV": {"reaction": "Rh(solid) + H2O(g) → RhO* + H2(g)", "rev-vdW-DF2": 1.2, "r²SCAN+rVV10": 1.14, "optB88-vdW": 1.09, "RPBE": 1.48, "range": "0.39 eV, 32% of their mean size (0.11 eV without RPBE)", "signs": "agree"}, "in_rev-vdW-DF2": {"bonded": "Rh to 4 Rh; O to 2 Rh", "bonds_to_the_slab_Å": {"Rh1–Rh(s)": [2.52, 2.52, 2.62, 2.62], "O2–Rh(s)": [2.0, 2.0]}, "own_bonds_Å": {"Rh1–O2": 1.95}, "bader_charge_e": -0.5, "bader_charges_e": {"Rh1": 0.25, "O2": -0.75}, "work_function_eV": {"clean": 5.37, "with_it": 5.21}, "d_band_centre_of_the_bonded_atoms_when_clean_eV": -1.69, "largest_move_of_a_slab_atom_Å": 0.15, "wavenumbers_cm-1": "116 121 152 345 375 490", "poses_and_their_eV_above_it_on_the_structures_mesh": [["Rh to 4 Rh; O to 2 Rh", 0.0], ["Rh to 4 Rh", 0.11], ["Rh to 4 Rh; O to 1 Rh", 0.34]], "structure_Å": "Rh1 0.00 0.00 1.71; O2 -1.94 0.00 1.50; Rh(s) -1.54 -1.41 0.13; Rh(s) -1.54 1.41 0.13; Rh(s) 1.26 -1.37 0.03; Rh(s) 1.26 1.37 0.03"}, "run_times": ["a search for a fragment's poses with the learned potential PET-MAD (82 atoms): 82 s on 16 vCPUs (Intel Xeon).", "relaxations with a learned potential, and not DFT (82 atoms): 7 s on one shared H100.", "rev-vdW-DF2 relaxation of a slab, 4 runs (80 to 82 atoms): 67 to 227 s each on 16 vCPUs (AMD EPYC, Intel Xeon).", "rev-vdW-DF2 single point on a slab, with a search for lower electronic states, 3 runs (80 to 82 atoms): 36 to 1,146 s each on 16 vCPUs (AMD EPYC, Intel Xeon).", "r²SCAN+rVV10 single point on a slab, with a search for lower electronic states, 2 runs (80 to 82 atoms): 157 to 333 s each on 16 vCPUs (AMD EPYC, Intel Xeon).", "optB88-vdW single point on a slab, with a search for lower electronic states, 2 runs (80 to 82 atoms): 67 to 129 s each on 16 vCPUs (AMD EPYC, Intel Xeon).", "RPBE single point on a slab, with a search for lower electronic states, 2 runs (80 to 82 atoms): 69 to 153 s each on 16 vCPUs (AMD EPYC, Intel Xeon).", "rev-vdW-DF2 force constants of an adsorbate by finite differences in the DFT code (82 atoms): 239 s on 16 vCPUs (AMD EPYC)."]}